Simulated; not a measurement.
{"formula": "La2CoNi3", "space_group": "R-3m", "property": "relaxed structure and formation energy", "method": {"name": "r²SCAN", "program": "dft", "known_error": "On magnetic metals in our tests, it missed measured formation enthalpies by 0.08 eV per atom and volumes by 2% on average. Its competing phases and elements may have used any of our builds. Put on one zero, their energies agreed within 0.13 meV per atom in nine of ten, but about one magnetic run in fifty ended in another state."}, "notes": ["A learned potential took the relaxation's first steps, and DFT finished it. No distortion of lower symmetry was looked for, except any that an order of spins or orbitals brings, so the crystal may be unstable against one.", "The hull is built from a list of measured and predicted phases of these elements, in the same method. Most of those were relaxed by a learned potential and then loosely by DFT, which in a few left the potential's cell as it was.", "In our tests the cohesive energies of 22 transition metals missed by 0.4 eV per atom on average, and a compound carries its elements' errors in proportion.", "The states at the Fermi level are averaged over about 0.1 eV.", "The formation energy is relative to double hcp La, ferromagnetic fcc Co (lower in r²SCAN than its usual form) and ferromagnetic fcc Ni.", "Our list of phases has no other structure of this formula, so none was compared.", "r²SCAN puts the magnetic metals Cr, Fe and Co too low in energy beside many of their compounds, so one that has been made can seem unstable, most of all where that element is among its competing phases. In our tests, the formation energies of CoSb, Co₂P, Zr₂Co, HfCo₂, FeGe, FeSi and Cr₃Si lay about 0.1 to 0.2 eV per atom above measured ones, but those of Pt's alloys with Cr or Fe (CrPt₃, FePt, FePt₃ and Fe₃Pt) lay about as far below.", "r²SCAN can give a metal moments that are too large, or that the real one lacks, and can choose the wrong order."], "caution": "Some of these results are doubtful; see the notes after them.", "values": {"formation_energy_eV_per_atom": -0.144, "energy_above_hull_meV_per_atom": 82, "cohesive_energy_eV_per_atom": 4.57, "band_gap_eV": 0.0, "states_at_fermi_level_per_eV_per_atom": 0.68, "unenhanced_sommerfeld_coefficient_mJ_per_K2_per_mol_of_atoms": 1.6, "density_g_per_cm3": 8.7, "volume_Å3_per_atom": 16.31, "magnetic_order": "antiferromagnetic", "kind_of_order_is_decided_in_this_method": true, "net_moment_μB_per_formula_unit": 0.0, "dimensions_of_bonding": 3, "is_polar": false, "nearest_neighbours_Å": {"Ni–Ni": 2.58, "Co–Ni": 2.59, "La–Co": 3.03}, "neighbours": {"La": "3 Co at 3.03 Å, 9 Ni (6 at 3.03 and 3 at 3.05 Å) and 4 La at 3.17 Å", "Ni": "4 Ni at 2.58 Å, 2 Co at 2.59 Å and 6 La (4 at 3.03 and 2 at 3.05 Å) [icosahedron]", "Co": "6 Ni at 2.59 Å and 6 La at 3.03 Å [icosahedron]"}, "lowest_mixture_of_other_formulas": [{"formula": "La7Ni16", "space_group": "I-42m", "share_of_atoms": 0.426, "formation_energy_eV_per_atom": -0.278, "structure_is_from": "the Materials Project"}, {"formula": "LaNi", "space_group": "Cmcm", "share_of_atoms": 0.407, "formation_energy_eV_per_atom": -0.264, "structure_is_from": "the Materials Project"}, {"formula": "Co", "share_of_atoms": 0.167}], "energy_above_that_mixture_meV_per_atom": 82}, "structure": {"cell": {"a": 5.16, "c": 12.732}, "sites": [["La", "6c", 0, 0, 0.3756], ["Ni", "9d", 0.5, 0, 0.5], ["Co", "3a", 0, 0, 0]], "relaxed_in": "r²SCAN", "before_relaxation": {"source": "a guess, made by putting other elements into a known structure and scaling its cell", "space_group": "R-3m", "cell": {"a": 5.088, "c": 13.043}, "sites": [["La", "6c", 0, 0, 0.3768], ["Ni", "9d", 0.5, 0, 0.5], ["Co", "3a", 0, 0, 0]]}}, "notes_on_the_results": {"notes": ["In its magnetic order, a distortion strains the crystal by up to 1.4% and shifts atoms by up to 0.01 Å, which is averaged out in the structure that is given."]}, "run_times": {"relaxation_and_ground_state": ["The learned potential PET-OMat, first guess at the structure, which DFT may not use (6 atoms): 13 s on 4 vCPUs (AMD EPYC).", "r²SCAN single point, 8 runs: from 8 s (6 atoms, 448 k-points, light settings) to 33 s (12 atoms, 256 k-points, spin-polarised, light settings) on 4 vCPUs (AMD EPYC), summing to 2.6 min.", "r²SCAN single point, 6 runs (spin-polarised): from 18 s (12 atoms, 224 k-points, light settings) to 57 s (24 atoms, 128 k-points, light settings) on 16 vCPUs (AMD EPYC), summing to 3.4 min.", "r²SCAN relaxation, 3 runs (spin-polarised): from 11 s (6 atoms, 7×7×7 k-mesh, 5 steps) to 44 s (12 atoms, 192 k-points, 7 steps) on 16 vCPUs (AMD EPYC), summing to 68 s.", "r²SCAN single point with band energies (12 atoms, 512 k-points, bands at 339 k-points, spin-polarised): 1.7 min on 16 vCPUs (AMD EPYC).", "Together these used 1.8 vCPU-hours."]}}